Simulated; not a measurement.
{"formula": "CaGa2As2", "space_group": "R-3m", "property": "point defect", "of": {"defect": "Se on As's site"}, "method": {"name": "DD-RSH-CAM supercell at one k-point, with the atoms held where r²SCAN left them after a search in PBEsol, and corrected for its size", "program": "VASP 6.6.1, with our DFT code for the band gap and the permittivities, and pydefect 0.10.1 for the correction", "known_error": "Seventeen donors' levels were 0.19 eV from measured ones on average, but the six deeper than 0.1 eV were 0.4 off and the worst 1.7."}, "notes": ["VASP then ran DD-RSH-CAM on four of the defect's structures and on the perfect cell, with the atoms held. Those are the states that were stable in r²SCAN or might become so, and the hybrid hasn't tested any other charge. The valence-band top is the perfect cell's highest level, moved by r²SCAN's step from its k-point to the true top, and the gap of 0.4 eV is DD-RSH-CAM's by our DFT code. DD-RSH-CAM's share of exact exchange falls from 100% at short range to 8% at long range, which is the inverse of the crystal's electronic permittivity, and is half way between at 0.4 Å.", "Only the nearest neighbours are listed, so longer bonds may be left out.", "A shallow level's depth isn't the hybrid's own, since the model takes its mass and permittivity from the study in r²SCAN."], "caution": "Some of these results are doubtful; see the notes after them.", "values": {"host_band_gap_eV": 0.38, "stable_charges": [1, 0], "transition_levels": [{"charges": "+1/0", "above_valence_band_eV": 0.37, "below_conduction_band_eV": 0.01, "kind": "shallow donor"}]}, "structure": {"cell": {"a": 3.987, "c": 24.966}, "sites": [["Ca", "3a", 0, 0, 0], ["Ga", "6c", 0, 0, 0.4513], ["As", "6c", 0, 0, 0.2564]], "relaxed_in": "r²SCAN", "starting_structure": "a calculated one from the Materials Project"}, "ground_state": {"method": "r²SCAN", "program": "our DFT code", "energy_above_hull_meV_per_atom": 0, "magnetic_order": "none"}, "notes_on_the_results": {"notes": ["Those differ slightly, which adds to the error of any difference between the runs, and can by itself fail a check.", "Charges from +1 to −1 were calculated, in a supercell of 50 atoms whose images lie 10.3 Å apart. There, at one mean-value k-point, away from Γ, VASP relaxed twelve defect structures with PBEsol, and then, with r²SCAN, the best at each charge that the defect held. A relaxation stops, often at its first step in the second functional, once it is predicted to gain under 4 meV more in the first or 8 meV in the second, and that gain is counted. One that runs out of steps may have up to 50 meV left. The size correction (after Kumagai and Oba) uses a static permittivity of 16.5 to 19.5 by axis, from our DFT code's perturbation theory with r²SCAN. That functional gives this crystal a direct gap of only 0.23 eV, so the permittivity is a rough one, from a coarse k-mesh that avoids the points of high symmetry.", "As the Fermi level rises through the gap, the defect's charge goes from +1 to 0. (+1/0) is shallow: no deeper state of its electron was found, and a hydrogen-like model with a calculated band mass of 0.23 free-electron masses binds it by roughly 0.01 eV. No negative state was found to be stable in the gap (though the crossing (+1/−1) lies only 0.17 eV inside the conduction band).", "Counting from the valence-band top, the study from r²SCAN's energies, in HSE06's gap of 0.4 eV, has (+1/0) shallow, about 0.01 eV from the conduction-band bottom by a hydrogen-like model.", "At a charge of +1, it has 3 Ga at 2.65 Å and 3 Ca at 3.05 Å, where As had 3 Ga at 2.52 Å and 3 Ca at 3.00 Å.", "Another form of this crystal is 2 meV per atom lower, so this one may be unstable to a distortion that this supercell can't hold.", "The remaining notes are on the crystal's structure and ground state.", "In r²SCAN, a gap as narrow as this crystal's is often half the real one, or less."]}, "run_times": {"this_property": ["Our DFT code, r²SCAN DFPT permittivity and Born charges with their ground state (5 atoms, 392 k-points, further k-points of its own for the field's response): 47 s on 16 vCPUs (AMD EPYC).", "Our DFT code, RPA@r²SCAN dielectric matrix at one q-point with its ground state (5 atoms, 4 k-points, 1,029 empty bands, 150 eV screening cutoff): 9 s on 16 vCPUs (AMD EPYC).", "Our DFT code, DD-RSH-CAM single point (5 atoms, 196 k-points): 32 s on 16 vCPUs (AMD EPYC).", "Our DFT code, DD-RSH-CAM's screened stand-in single point with band energies, 2 runs (5 atoms, 196 k-points, bands at 3 k-points): 56 to 62 s each on 16 vCPUs (AMD EPYC).", "Our DFT code, r²SCAN single point (5 atoms, 100 k-points): 5 s on 4 vCPUs (Intel Xeon 6975P-C).", "Our DFT code, HSE06 single point with band energies, 2 runs (5 atoms, 196 k-points, bands at 3 k-points): 32 to 47 s each on 16 vCPUs (AMD EPYC).", "Our DFT code, r²SCAN single point with band energies (5 atoms, 200 k-points, bands at 4 k-points): 8 s on 4 vCPUs (AMD EPYC 9R45).", "Our DFT code, r²SCAN DFPT permittivity and Born charges with their ground state (5 atoms, 100 k-points): 3.2 min on 4 vCPUs (Intel Xeon 6975P-C).", "Our DFT code, r²SCAN DFPT Γ-point phonons with their ground state (5 atoms, 100 k-points): 12 min on 4 vCPUs (AMD EPYC 7R32).", "pydefect, finite-size charge corrections, 13 runs: 2 to 3 s each on 4 vCPUs (AMD EPYC), summing to 36 s.", "Its runs, timed or not, include those on the perfect crystal, and the semilocal search for the defect's structures."]}}